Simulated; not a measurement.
{"formula": "C7H12INO", "space_group": "P-1", "property": "spin–orbit splittings at the band edges", "method": {"name": "r²SCAN with spin–orbit coupling", "program": "dft", "known_error": "In our tests on 11 semiconductors with no atom heavier than tellurium, r²SCAN's split-off energies were typically 5% under the measured ones (in Carrier and Wei, arXiv:cond-mat/0403409), while its gaps are usually too narrow, and its spin splittings have had only one test against measurement (Sakano et al., arXiv:1205.3005)."}, "notes": ["The bands, and so the gap, were made self-consistent with spin–orbit coupling, with no atom moved.", "The crystal has an inversion, which with time reversal keeps every level twofold, so no band's spins are split.", "Coordinates of k are in the reciprocal axes of the conventional cell.", "The remaining notes are on the crystal's structure and ground state.", "In a crystal of molecules, the gap in r²SCAN+rVV10 was typically 35 to 45% narrower than by G₀W₀ in our tests."], "values": {"r²SCAN_gap_without_the_coupling_eV": 3.64, "r²SCAN_gap_with_the_coupling_eV": 3.56, "valence_top_at": "Γ", "conduction_bottom_at": "near k = (0.12, −0.42, 0.33)", "valence_spin_splitting_meV": 0, "valence_spin_splitting_coefficient_α_eV_Å": 0, "conduction_spin_splitting_meV": 0, "conduction_spin_splitting_coefficient_α_eV_Å": 0}, "structure": {"cell": {"a": 4.686, "b": 7.587, "c": 11.885, "alpha": 76.89, "beta": 84.83, "gamma": 80.14}, "sites": [["C", "2i", 0.0109, 0.1804, 0.0982], ["C", "2i", 0.0525, 0.4736, 0.2165], ["C", "2i", 0.103, 0.1491, 0.3552], ["C", "2i", 0.1469, 0.35, 0.3311], ["C", "2i", 0.1526, 0.0019, 0.1763], ["C", "2i", 0.2242, 0.3114, 0.0556], ["C", "2i", 0.2938, 0.0355, 0.2782], ["H", "2i", 0.0662, 0.8525, 0.9773], ["H", "2i", 0.0614, 0.6148, 0.2204], ["H", "2i", -0.0166, 0.917, 0.2085], ["H", "2i", 0.0262, 0.4102, 0.4002], ["H", "2i", 0.1253, 0.8619, 0.6506], ["H", "2i", 0.1773, 0.7556, 0.8565], ["H", "2i", 0.1737, 0.5302, 0.7968], ["H", "2i", 0.1514, 0.0933, 0.4456], ["H", "2i", 0.3145, 0.9269, 0.1251], ["H", "2i", 0.3759, 0.3553, 0.3401], ["H", "2i", 0.3803, 0.5295, 0.0837], ["H", "2i", 0.4945, 0.091, 0.2499], ["O", "2i", 0.3897, 0.2961, 0.9693], ["N", "2i", 0.2365, 0.4393, 0.1158], ["I", "2i", 0.4691, 0.764, 0.3825]], "relaxed_in": "r²SCAN+rVV10", "starting_structure": "a measured one from the Crystallography Open Database"}, "ground_state": {"method": "r²SCAN+rVV10", "program": "dft", "energy_above_hull_meV_per_atom": 152, "magnetic_order": "none"}, "notes_on_the_results": {"notes": ["Without the coupling, neither edge is a threefold level that lies clear of the other bands, so no split-off energy is given.", "The remaining notes are on the crystal's structure and ground state.", "Its volume ends 8% smaller than in the measured structure from which it began. The calculation leaves out thermal and zero-point expansion."]}, "run_times": {"this_property": ["r²SCAN single point, 2 runs (44 atoms): 5 s (24 k-points) and 34 s (120 k-points) on 16 vCPUs.", "r²SCAN single point with band energies, 2 runs (44 atoms, 24 k-points): 7 s (bands at 29 k-points) and 18 s (bands at 122 k-points) on 16 vCPUs (AMD EPYC).", "r²SCAN+SOC single point with band energies (44 atoms, 24 k-points, with a search for the band edges over many further k-points): 21 s on 16 vCPUs (AMD EPYC).", "Together these used 23 vCPU-minutes."]}}